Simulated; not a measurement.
{"defect": "Si in place of Mo", "place": "in the electrode's outer plane at interface 1", "stack": "amorphous Al₂O₃ between Mo(110) electrodes with 6.2 more O per nm²", "series": ["The electrode's outermost Mo site at interface 1, in a stack of amorphous Al₂O₃ between Mo(110) electrodes with 6.2 more O per nm², by what takes it", "Si in place of Mo, in a stack of amorphous Al₂O₃ between Mo(110) electrodes with 6.2 more O per nm², by its depth"], "model": "The clean cell has 259 atoms and an area of 112 Å², with sides of 10.3 and 10.9 Å. It repeats the electrode and the oxide with no vacuum, so it's a shorted capacitor with two interfaces, whose outer planes of metal are 19.3 Å apart. The electrode is 5 atomic planes of bcc Mo(110). It has r²SCAN's lattice. The oxide has 7 O atoms beyond its formula for each interface. So thin a glass lies partly in layers along the electrodes. The learned potential PET-MAD melted the oxide and cooled it over 19 ps to its bulk's density, with springs that kept the electrode whole and the layers from mixing. r²SCAN took one of 3 such stacks, in which less space charge was frozen than in the lowest, tried 14 local disturbances on it (none of the last round lowered it by over 0.06 eV), and relaxed its atoms and period. It is one model, and a real interface has many structures. A barrier comes from a straight line through the oxide's inner potentials, extended towards the metal, though in a glass they can bend. ", "method": "Plane-wave PAW DFT, with waves that fade out about a cutoff of 510 eV and end at 561, a shifted 2×2×1 k-mesh and 0.2 eV of Gaussian smearing, extrapolated to none. The meta-GGA r²SCAN relaxed all the atoms. The screened hybrid HSE06, the meta-GGA LAK and the GGA PBEsol are single points on its structures. Each functional's last run had a search for lower electronic states, and a free spin unless a note says otherwise. A hybrid gives the oxide the widest gap of these, and is the least suited to the metal. The learned potential PET-MAD relaxed 11 starts at this site. r²SCAN relaxed 3 of the resulting forms. Before r²SCAN's lowest form was chosen, another learned potential relaxed 64 distortions of the best so far, and r²SCAN relaxed 1 of the new forms that it gave. The lattice is the clean stack's. Every formation energy includes r²SCAN's step to a 4×4×1 mesh, which is +0.08 eV. The oxide's band edges are its bulk's in the same functional, lined up by the potential at its inner atoms. A glass's lie in the tails of its bands. The cell is neutral, so any charge on the defect comes from the electrodes, whose Fermi level sets it. Every value is for this cell's 8.9 × 10¹³ defects per cm², with no correction to a lone defect. Inside the oxide that density favours smaller charges, lowers a positive defect's levels and raises a negative one's. No value has vibrations or temperature.", "known_errors": "Against 10 measured barriers for electrons, in stacks with stoichiometric interfaces, HSE06 was 1.34 eV off on average (42% of their size), mostly too low. That failed our check, as it did no better between like cases than predicting no change. Against 8 measured barriers for electrons, in stacks with oxidised interfaces, HSE06 was 0.80 eV off on average (25% of their size), mostly too low. That failed our check, as it did no better between like cases than predicting no change. A defect's shift of the barrier had the measured sign in 9 of 9 cases in HSE06, as a median over sites, though 7 of those medians were under 0.1 eV. No formation energy or size of a shift was checked. Where this model's barriers differ from a real gate's, a defect inside the oxide can take another charge there, and its energy differs by about its charge times that. In r²SCAN, doubling the cell's area (at one k-point) lowered the formation energies of charged defects inside the oxide by 0.07 to 0.21 eV in HfO₂ (four cases, averaging 3.5% of their mean size) and by 0.4 to 0.5 eV in SiO₂ (three, 23%). It moved two in amorphous Al₂O₃ by −0.1 and +0.7 eV, the second of which had rebuilt the small cell's glass, and two at an interface by up to 0.06 eV. A harder search, from other random starts, agreed within 0.02 eV in 22 of 23 sampled cases, and lowered one O vacancy in a glass by 1.4 eV (23%). Both used only PET-MAD. Further starts from another learned potential lowered 5 of 50 cases by over 0.1 eV, by a median of 0.4 eV (19%) and up to 4.8, and the method says whether this case had those. No search annealed, so a lower form can still be missed, above all in a glass.", "conventions": "A formation energy exchanges atoms with Si and bcc Mo. A solid element has its r²SCAN structure and no spin, and a hybrid's energy for a metal is a doubtful zero. Edges and peaks count from the Fermi level, and the near atoms' places from the defect, with z rising through the oxide from interface 1 to 2. The barrier runs from the Fermi level to the oxide's conduction edge. The bands' shift fades towards a far electrode because the two are shorted. The barrier's shift follows that of the bands back to the nearer interface, and a positive one raises the electrode's effective work function.", "the_site_in_the_clean_stack_in_r²SCAN": [{"atom": "Mo72", "bonds_angstrom": ["O 2.29", "O 2.29", "O 2.38", "Mo 2.50", "Mo 2.73", "Mo 2.84", "Mo 2.92", "Mo 3.26", "Mo 3.29"], "bader_charge": 0.61}], "formation_energy_eV": {"HSE06": -0.32, "LAK": -0.01, "r²SCAN": -0.19, "PBEsol": -0.42}, "electron_barrier_of_the_clean_interface_eV": {"HSE06": 1.79, "LAK": 1.5, "r²SCAN": 1.46, "PBEsol": 1.01}, "shift_of_that_barrier_eV": {"HSE06": 0.23, "LAK": 0.22, "r²SCAN": 0.23, "PBEsol": 0.22}, "agreement_of_the_functionals": {"formation_energy": "within 0.05 eV of zero in some, with a spread of 0.41 eV, or 174% of its mean size", "shift_of_the_barrier": "the same sign in all, with a spread of 0.01 eV, or 4% of its mean size"}, "relaxed_structure": {"r²SCAN": {"bonds_angstrom": {"Si260": {"Mo55": 2.51, "Mo68": 2.56, "Mo76": 2.59, "Mo60": 2.59, "Mo73": 2.68, "Mo79": 2.74, "Mo56": 2.89, "Mo59": 2.96}}, "broken_bonds_angstrom": {"Mo76–O247": 3.14}, "largest_move_of_a_host_atom_angstrom": {"within 5 Å": 0.75, "beyond": 0.31}, "near_atoms_angstrom": {"Si260": [0.0, 0.0, 0.0], "Mo55": [1.19, 0.92, -2.0], "Mo68": [-0.27, 2.54, 0.22], "Mo76": [0.2, -2.57, 0.26], "Mo60": [-1.3, -1.21, -1.89], "Mo73": [-2.64, 0.39, 0.3], "Mo79": [2.63, -0.71, 0.26], "O216": [-2.03, -1.01, 1.7], "Mo56": [-1.48, 1.52, -1.95], "Mo59": [1.35, -1.8, -1.93], "O163": [0.57, 0.09, 3.03], "Mo75": [2.41, 2.03, 0.21], "O165": [1.71, -2.1, 1.66], "Mo77": [-2.39, -2.43, 0.35], "O215": [-0.29, 2.83, 2.34], "O250": [3.4, 0.87, 1.66], "Al201": [1.44, -1.37, 3.36]}}}, "other_minima_without_the_electronic_search": {"r²SCAN": [{"eV_higher": 0.17, "bonded_to": "nine Mo"}, {"eV_higher": 0.38, "bonded_to": "five Mo and one O"}]}, "electrons": {"HSE06": {"oxide_edges_nearest_the_defect_in_the_clean_stack_eV": {"valence": -3.65, "conduction": 1.79}, "bader_charges": {"Si260": -0.28, "Mo55": -0.01, "Mo68": 0.39, "Mo76": 0.56, "Mo60": 0.07, "Mo73": 0.58, "Mo79": 0.51}, "their_changes_from_the_clean_stack": {"Mo55": -0.06, "Mo68": 0.07, "Mo76": -0.12, "Mo60": 0.03, "Mo73": 0.1, "Mo79": 0.14}, "spin_on_the_near_atoms_muB": 0.0, "shift_of_the_oxide's_bands_eV_by_distance_from_that_interface": {"4 Å": 0.21, "7 Å": 0.16, "10 Å": 0.11, "13 Å": 0.06, "16 Å": 0.03}}, "LAK": {"oxide_edges_nearest_the_defect_in_the_clean_stack_eV": {"valence": -2.98, "conduction": 1.5}, "bader_charges": {"Si260": -0.49, "Mo55": 0.02, "Mo68": 0.42, "Mo76": 0.57, "Mo60": 0.11, "Mo73": 0.59, "Mo79": 0.51}, "their_changes_from_the_clean_stack": {"Mo55": -0.05, "Mo68": 0.1, "Mo76": -0.12, "Mo60": 0.06, "Mo73": 0.12, "Mo79": 0.16}, "spin_on_the_near_atoms_muB": 0.0, "shift_of_the_oxide's_bands_eV_by_distance_from_that_interface": {"4 Å": 0.21, "7 Å": 0.16, "10 Å": 0.11, "13 Å": 0.06, "16 Å": 0.03}}, "r²SCAN": {"oxide_edges_nearest_the_defect_in_the_clean_stack_eV": {"valence": -2.92, "conduction": 1.46}, "bader_charges": {"Si260": -0.35, "Mo55": 0.01, "Mo68": 0.39, "Mo76": 0.56, "Mo60": 0.08, "Mo73": 0.59, "Mo79": 0.51}, "their_changes_from_the_clean_stack": {"Mo55": -0.04, "Mo68": 0.08, "Mo76": -0.12, "Mo60": 0.04, "Mo73": 0.11, "Mo79": 0.15}, "spin_on_the_near_atoms_muB": 0.0, "shift_of_the_oxide's_bands_eV_by_distance_from_that_interface": {"4 Å": 0.22, "7 Å": 0.16, "10 Å": 0.11, "13 Å": 0.06, "16 Å": 0.03}}, "PBEsol": {"oxide_edges_nearest_the_defect_in_the_clean_stack_eV": {"valence": -2.6, "conduction": 1.01}, "bader_charges": {"Si260": -0.22, "Mo55": -0.01, "Mo68": 0.34, "Mo76": 0.54, "Mo60": 0.05, "Mo73": 0.56, "Mo79": 0.49}, "their_changes_from_the_clean_stack": {"Mo55": -0.05, "Mo68": 0.06, "Mo76": -0.12, "Mo60": 0.02, "Mo73": 0.09, "Mo79": 0.13}, "spin_on_the_near_atoms_muB": 0.0, "shift_of_the_oxide's_bands_eV_by_distance_from_that_interface": {"4 Å": 0.2, "7 Å": 0.15, "10 Å": 0.1, "13 Å": 0.06, "16 Å": 0.03}}}, "run_times": ["search of the defect's forms with the learned potential PET-MAD (259 atoms): 141 s on 16 vCPUs (Intel Xeon).", "relaxation with r²SCAN, 6 runs (259 atoms): 69 to 569 s each on 16 vCPUs (AMD EPYC, Intel Xeon).", "single point with r²SCAN, 4 runs (259 atoms): 315 to 1,649 s each on 16 vCPUs (AMD EPYC, Intel Xeon).", "relaxations with a learned potential, and not DFT (259 atoms): 11 s on one shared H100.", "single point with HSE06, 2 runs (259 atoms): 155 to 180 s each on one H200.", "single point with LAK, 2 runs (259 atoms): 894 to 2,083 s each on 16 vCPUs (AMD EPYC, Intel Xeon).", "single point with PBEsol, 2 runs (259 atoms): 379 to 735 s each on 16 vCPUs (AMD EPYC, Intel Xeon)."]}